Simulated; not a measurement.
{"formula": "RbTbSe2", "space_group": "R-3m", "property": "lattice thermal conductivity", "of": {"temperature_K": 600}, "method": {"name": "the phonons' Boltzmann equation with three-phonon, four-phonon and isotope scattering, and wave-like tunnelling between branches, on forces from r²SCAN+rVV10", "program": "Our DFT code, phono3py 4.13 and FourPhonon 1.3, with our own scripts for the force constants", "known_error": "In our test of r²SCAN near 300 K on 44 crystals that are bonded in three dimensions, it lay typically 13% above single crystals' measured values and 50% above polycrystals', and one in ten was off by a factor of 2."}, "notes": ["The conductivity is a mean over directions, for the perfect lattice as it is at 0 K, whether or not that survives to this temperature.", "The force constants were fitted to the forces in 108 randomly displaced supercells, with Born charges found by perturbation theory in our DFT code with r²SCAN.", "The strongest bonds set the cubic forces' share, which says little of a loosely held atom.", "The carriers' medians are weighted by the heat that each mode carries, and that of the free path needn't be the product of the other two. These medians follow whichever modes still carry the heat, so more scattering can raise them.", "Branches are counted from the lowest at each wavevector.", "The phonons' mesh has 3,969 wavevectors, and a listed mode's share of the heat is that of all its equivalent wavevectors together. The modes nearest Γ also stand for the longer waves that the mesh misses, so their shares, and those of the lowest frequencies, depend on the mesh. The four-phonon rates are sampled at random, so the lifetime and share of a mode that is scattered mostly that way can be far off.", "Tunnelling between branches is in the conductivity, and is left out of the shares of the heat and of the medians.", "The 4f levels of Tb, which scatter phonons and hold heat in a real crystal, are left out.", "Wavevectors q are in the reciprocal axes of the conventional cell.", "Our tests of these vibrations against measurement had no crystal with a partly filled 4f shell in the core.", "The remaining notes are on the crystal's structure and ground state.", "Tb is calculated as trivalent, with its 4f electrons held in the core, so their moment and levels are left out. Its PAW file is pslibrary's, regenerated with an added f projector that was set by agreement with VASP.", "The gap in r²SCAN+rVV10 is usually too narrow, but the 4f levels that are left out, above all Pr's and Tb's, can really lie inside a wide gap, and make the real one narrower still."], "caution": "Some of these results are doubtful; see the notes after them.", "structure": {"cell": {"a": 4.207, "c": 23.691}, "sites": [["Rb", "3a", 0, 0, 0], ["Tb", "3b", 0, 0, 0.5], ["Se", "6c", 0, 0, 0.2327]], "relaxed_in": "r²SCAN+rVV10", "starting_structure": "a measured one from the Crystallography Open Database"}, "values": {"conductivity_W_per_m_K": 1.6, "conductivity_by_axis_W_per_m_K": {"a": 1.9, "b": 1.9, "c": 1.1}, "isotopically_pure_conductivity_W_per_m_K": 1.6, "conductivity_in_100_nm_grains_W_per_m_K": 1.4, "conductivity_by_axis_within_one_100_nm_grain_W_per_m_K": {"a": 1.6, "b": 1.6, "c": 0.89}, "frequency_below_which_heat_is_carried_in_100_nm_grains_cm-1": {"50%": 56, "90%": 111}, "percent_of_heat_by_the_lowest_three_branches_in_100_nm_grains": 75, "lattice_thermal_diffusivity_mm2_per_s": 1.2, "isochoric_heat_capacity_MJ_per_m3_K": 1.36, "heat_carriers": {"median_free_path_nm": 8.5, "median_speed_km_per_s": 1.8, "median_lifetime_ps": 4.9, "percent_of_heat_capacity_that_carries_half_the_heat": 4.5}, "frequency_below_which_heat_is_carried_cm-1": {"50%": 52, "90%": 104}, "percent_of_heat_by_frequency_cm-1": {"0 to 20": 15, "20 to 40": 18, "40 to 60": 29, "60 to 80": 19, "80 to 100": 7, "100 to 120": 4, "120 to 140": 1, "140 to 160": 3, "over 160": 4}, "percent_of_heat_by_branch": {"1": 31, "2": 27, "3": 21, "4": 3, "5": 7, "6": 3, "7 to 12": 8}, "modes_that_carry_the_most_heat": [{"branch": 1, "at": "q = (0, 1/21, 1/3)", "equivalent_wavevectors": 6, "frequency_cm-1": 14, "speed_km_per_s": 2.2, "lifetime_ps": 72, "percent_of_heat": 2.0}, {"branch": 2, "at": "q = (1/21, 0, 1/3)", "equivalent_wavevectors": 6, "frequency_cm-1": 14, "speed_km_per_s": 2.3, "lifetime_ps": 66, "percent_of_heat": 1.9}, {"branch": 3, "at": "q = (1/21, 0, 0)", "equivalent_wavevectors": 6, "frequency_cm-1": 17, "speed_km_per_s": 3.9, "lifetime_ps": 19, "percent_of_heat": 1.8}, {"branch": 3, "at": "q = (0, 0, 1/3)", "equivalent_wavevectors": 2, "frequency_cm-1": 17, "speed_km_per_s": 3.6, "lifetime_ps": 49, "percent_of_heat": 1.5}, {"branch": 2, "at": "q = (1/21, 0, 0)", "equivalent_wavevectors": 6, "frequency_cm-1": 10, "speed_km_per_s": 2.4, "lifetime_ps": 43, "percent_of_heat": 1.4}, {"branch": 1, "at": "q = (1/21, 0, 1/3)", "equivalent_wavevectors": 6, "frequency_cm-1": 12, "speed_km_per_s": 1.8, "lifetime_ps": 66, "percent_of_heat": 1.2}, {"branch": 3, "at": "q = (2/21, 1/21, 0)", "equivalent_wavevectors": 12, "frequency_cm-1": 43, "speed_km_per_s": 3.6, "lifetime_ps": 8.4, "percent_of_heat": 0.9}, {"branch": 3, "at": "q = (0, 1/21, 1/3)", "equivalent_wavevectors": 6, "frequency_cm-1": 22, "speed_km_per_s": 3.4, "lifetime_ps": 13, "percent_of_heat": 0.8}], "heat_capacity_weighted_anharmonic_linewidth_percent_of_frequency": 2.9, "cubic_forces_at_classical_thermal_displacements_percent_of_harmonic": 30, "four_phonon_percent_of_heat_carrying_phonons_scattering": 16, "tunnelling_percent_of_conductivity": 6}, "ground_state": {"method": "r²SCAN+rVV10", "program": "our DFT code", "energy_above_hull_meV_per_atom": 0, "magnetic_order_without_4f_moments": "none"}, "repeats": [{"of": "the phonons' Boltzmann equation", "report": ["Lattice thermal conductivity at 600 K: 1.61 W/(m K), as a mean over directions. phono3py solved the phonons' Boltzmann equation with three-phonon and isotope scattering, and FourPhonon's rates of four-phonon scattering. The force constants were fitted to the forces of VASP's r²SCAN+rVV10 in 108 randomly displaced supercells, with Born charges found by perturbation theory in our DFT code with r²SCAN. VASP repeated the displaced supercells, on our DFT code's structure, and its restoring forces differ by 0.4%. The whole fit was made again, to its forces alone.", "It is 1.84 in the plane of a and b, and 1.13 along c.", "The heat capacity is 1.36 MJ/(m³ K). In displacements as large as classical thermal motion's, the cubic forces are 30% of the harmonic ones. The strongest bonds set that figure, which says little of a loosely held atom. Over all the modes, most of which carry little heat, the phonons' widths are on average 2.9% of their frequencies, and would be 1.9% without four-phonon scattering. Four-phonon collisions make 16% of the scattering of those that carry the heat.", "Half of the heat is carried by phonons below 52 cm⁻¹, and nine tenths below 104, in a spectrum that reaches 202. Half is carried by free paths of over 8.3 nm, in modes that hold 4.5% of the heat capacity. Half is carried by phonons that are faster than 1.8 km/s, and half by those that live longer than 4.8 ps. These medians follow whichever modes still carry the heat, so more scattering can raise them.", "It would be 22% higher without four-phonon scattering, 1% higher with one isotope of each element, and 2% lower by relaxation times, which treat every collision as resisting the flow. Tunnelling between modes gives 6% of it, or 0.10 W/(m K), which is left out of the shares of the heat above. Our own correction for the longest sound waves, which phono3py's mesh samples poorly, gives 5% of it. In grains of 100 nm, whose walls scatter every phonon, it is 1.37 W/(m K), or 85% as much. That includes 0.10 W/(m K) of tunnelling, which was calculated again with the walls' scattering added to the modes' widths. Tunnelling isn't calculated again for the mean values without four-phonon scattering and with one isotope of each element, but is held at 0.10 W/(m K).", "The 4f levels of Tb, which scatter phonons in a real crystal, are left out.", "The f projector that our DFT code uses for Tb was set by agreement with VASP, so the two codes aren't wholly independent here.", "Any Born charges are our DFT code's, and the same programs solved the Boltzmann equation for both."], "run_times": {"this_calculation": ["phono3py and FourPhonon, phonon Boltzmann transport with three-phonon scattering and randomly sampled four-phonon processes, after a fit of force constants to given forces (4 atoms, 3,969 three-phonon q-points): 3.5 min on 16 vCPUs (AMD EPYC)."]}}], "notes_on_the_results": {"notes": ["The conductivity would be 22% higher without four-phonon scattering, and 2% lower in the relaxation-time approximation.", "Our own correction for the longest sound waves, which phono3py's mesh samples poorly, gives 5% of the conductivity.", "The grains' walls are taken to scatter every phonon. The conductivity in grains includes 0.10 W/(m K) of tunnelling, which was calculated again with the walls' scattering added to the modes' widths. The values by axis within one grain include tunnelling.", "Tunnelling isn't calculated again for the mean values without four-phonon scattering and with one isotope of each element, but is held at 0.10 W/(m K).", "By the fitted force constants, the lowest optical mode at Γ is 72 cm⁻¹, moving the atoms mostly perpendicular to c, with 75% of its kinetic energy on Rb and 23% on Tb; and the lowest mode of the waves that double the cell, at q = (0, 0, 3/2), is 35 cm⁻¹, moving the atoms mostly perpendicular to c, with 59% of its kinetic energy on Tb and 41% on Se. Under 40 cm⁻¹ the fit can be off by tens of cm⁻¹, and can hide a weak instability. A mode can be low because its atoms are heavy, so these shares needn't show which atom is held most loosely.", "A separate calculation of its harmonic spectrum, by frozen waves, found no imaginary mode at its own wavevectors."]}, "run_times": {"this_property": ["Our DFT code, r²SCAN+rVV10 single point, 56 runs: from 9 s (32 atoms, 6 k-points) to 22 s (32 atoms, 18 k-points) on 16 vCPUs (AMD EPYC), summing to 11 min.", "Our DFT code, r²SCAN+rVV10 single point, 56 runs: from 10 s (16 atoms, 2×2×2 k-mesh) to 23 s (24 atoms, 2×2×2 k-mesh) on 4 vCPUs (AMD EPYC), summing to 17 min.", "Our DFT code, r²SCAN DFPT permittivity and Born charges with their ground state (4 atoms, 196 k-points, 256-point k-mesh for the field's response in a reduced basis, 672-point k-mesh for the sum of the electric susceptibility): 2.4 min on 4 vCPUs (AMD EPYC).", "phono3py and FourPhonon, phonon Boltzmann transport with three-phonon scattering and randomly sampled four-phonon processes, after a fit of force constants to given forces (4 atoms, 3,969 three-phonon q-points): 3.7 min on 16 vCPUs (AMD EPYC)."]}}